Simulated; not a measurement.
{"formula": "PdAlF6", "space_group": "P-1", "property": "magnetic ordering temperature, exchange couplings and magnons", "method": {"name": "r²SCAN fit to collinear orders' energies, with a classical Monte Carlo", "program": "The DFT code and UppASD 6.0.2", "known_error": "On insulators in our tests, it came within a quarter of the measured ordering temperature for 8 of 17, and was mostly too high."}, "notes": ["These values belong to the calculated collinear order, which may well not be the real one, and another order would have others.", "The couplings are from the energies of collinear orders, with the relaxed crystal held. 20 runs were made, in cells of up to 32 atoms. The k-meshes have 30 to 60 points.", "The Curie–Weiss temperature is much rougher than an ordering temperature, and can have the wrong sign where couplings compete.", "A coupling's neighbours are the number of such pairs that an atom of its first site has, on average.", "With the same couplings, quantum spins S would have mean-field and Curie–Weiss temperatures (S + 1)/S times as large as these classical ones.", "The remaining notes are on the crystal's structure and ground state.", "r²SCAN can choose the wrong magnetic order, or give one to a crystal that really has none."], "caution": "Some of these results are doubtful; see the notes after them.", "values": {"neel_temperature_K": null, "mean_field_temperature_K": null, "curie_weiss_temperature_K": -0.97, "model_keeps_the_order": null, "magnon_bandwidth_meV": null, "mean_spins_with_what_they_induce_μB": {"Pd": 1.0}, "chief_couplings": [{"pair": "Pd–Pd", "distance_Å": 4.84, "neighbours": 2, "spins": "opposed", "J_meV": -0.01}, {"pair": "Pd–Pd", "distance_Å": 4.89, "neighbours": 2, "spins": "parallel", "J_meV": -0.02}, {"pair": "Pd–Pd", "distance_Å": 4.95, "neighbours": 2, "spins": "opposed", "J_meV": 0.05}, {"pair": "Pd–Pd", "distance_Å": 5.19, "neighbours": 2, "spins": "opposed", "J_meV": -0.09}, {"pair": "Pd–Pd", "distance_Å": 5.25, "neighbours": 2, "spins": "opposed", "J_meV": -0.17}, {"pair": "Pd–Pd", "distance_Å": 5.33, "neighbours": 2, "spins": "parallel", "J_meV": 0.12}, {"pair": "Pd–Pd", "distance_Å": 7.08, "neighbours": 2, "spins": "parallel", "J_meV": -0.01}]}, "structure": {"cell": {"a": 4.837, "b": 4.889, "c": 5.19, "alpha": 62.76, "beta": 89.71, "gamma": 61.13}, "sites": [["Pd", "1a", 0, 0, 0], ["Al", "1f", 0.5, 0, 0.5], ["F", "2i", 0.1251, 0.1398, 0.2571], ["F", "2i", 0.2571, 0.1453, 0.7368], ["F", "2i", 0.4195, 0.4438, 0.2759]], "relaxed_in": "r²SCAN", "starting_structure": "a calculated one from the Alexandria database"}, "ground_state": {"method": "r²SCAN", "program": "dft", "energy_above_hull_meV_per_atom": 74, "magnetic_order": "antiferromagnetic", "kind_of_order_is_decided_in_this_method": false}, "notes_on_the_results": {"notes": ["They are fitted to E = −Σ J e·e over pairs of unit vectors, so a positive J favours parallel spins. There are 7 couplings, out to 7.1 Å, which take in those of longer bonds. The fit misses the energies by 0.00 meV per spin, where those energies span 0.75 meV per spin.", "All of one atom's couplings add up to: Pd +0.62 meV. In such a sum each counts as positive where it favours this order. In the model, parallel spins lie 0.44 meV per spin above this order, with the structure held.", "Cooled in UppASD, the model ends in a spiral or canted state, 0.01 meV per spin below this order. That gain is 2.8% of the cooled state's energy. In that state the Pd–Pd pairs at 4.95 Å that are opposed in this order have a mean cosine of +0.02, and the Pd–Pd pairs at 5.19 Å that are opposed in this order have a mean cosine of −0.44. The gain is under twice what the fit misses its own energies by, so it doesn't show which state is really lower.", "In a classical Monte Carlo (UppASD) the cooled state orders at 1.3 K, against 2.5 K in mean field. Since that state isn't the collinear order that was calculated, neither of its temperatures is given as a value.", "The remaining notes are on the crystal's structure and ground state.", "The magnetic order is undecided, since the lowest states are too close to rank with confidence.", "The gap depends on the order: in r²SCAN and on the same k-points, another state, with a net moment of 1.0 μB per formula unit, has a gap that is 0.14 eV narrower.", "Without a U, the gap in r²SCAN of a compound with moments on an open d shell can be several times too narrow."]}, "run_times": {"this_property": ["r²SCAN single point, 20 runs (spin-polarised): from 6 s (16 atoms, 60 k-points) to 16 s (32 atoms, 36 k-points) on 16 vCPUs (AMD EPYC), summing to 3.0 min.", "UppASD, classical Heisenberg Monte Carlo temperature scan with the model's ground state (2 spins and 14 couplings per cell, supercells of some thousands of spins): 2.4 min on 16 vCPUs (Intel Xeon).", "Together these used 87 vCPU-minutes."]}}